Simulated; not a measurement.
{"step": "HCOOH* → HCOO* + H*", "covered_by": "cymene*, 1 in the cell, or 0.6 a nm²", "abbreviations": {"cymene": "p-cymene, C10H14"}, "face": "Ru(10-15)", "about": "Part of a network of reactions for the thermal atomic layer deposition of Ru on itself. The slab was cut from the crystal at rev-vdW-DF2's lattice (a = 2.711, c = 4.276 Å), and is 7.2 Å thick, with its lowest 50% of atoms held. It has narrow (0001) terraces, between steps of both close-packed sorts. In rev-vdW-DF2's tests of this slab with Cl, CO and an adatom, a finer k-mesh than the energies' moved an energy of adsorption by up to 0.01 eV (0.6%), a wider cell (where the site was the same) by 0.01 eV (0.6%), and more held layers by 0.13 eV (7.0%), where the percentages are of those energies' mean size.", "method": "Plane-wave PAW DFT in our DFT code. rev-vdW-DF2 made the structures and vibrations, from starts that learned potentials proposed, and r²SCAN+rVV10, optB88-vdW and RPBE are single points on those structures. optB88-vdW is close kin to rev-vdW-DF2, so their agreement shows little. RPBE has no dispersion, so it binds large fragments too weakly, to the slab and to each other. A star marks what is adsorbed. Energies are electronic, with no zero-point energy unless they say so. PET-MAD ran with D3 dispersion. The slab is Ru100, with its lowest 50 atoms held, in a cell of 1.69 nm² by 25 Å, with a dipole correction. Its k-mesh is 2×2 shifted for structures and 2×2 shifted for energies, which are extrapolated from a Gaussian smearing of 0.2 eV. Each energy had a search for lower electronic states. rev-vdW-DF2's also tested for a magnet, and the other methods have spin only where it found one. In a bond or a structure the slab's atoms are marked (s) and the layer's (l), and z is from the slab's highest atom under the layer alone. Atoms count as bonded within 1.22 times the sum of their covalent radii plus 0.1 Å, and hollows of different stacking aren't told apart. Wavenumbers are with the slab held still, so by the reduced mass the stretch of a bond to one of its atoms is too low, by up to about half where that atom is much the lighter. The layer is held still too, so the stretch of a heavy atom's bond to one of its light atoms can be several times too low. The layer's copies are spectators, and whatever the equation names is added to them. Every structure has that same count, which stay whole on the slab but are arranged anew, and its energy is taken against the layer alone, as its own search arranged it, which needn't be the lowest way. What is added can squeeze the spectators into the rest of a small cell, which can cost more than on a wide face at this coverage. Only a metal atom that is added, bare or in a complex, may bond to spectators, and not if one of its ligands is their like. Any other bond to one counts as another species, and so as another step. Whether such a layer would form, or last at a process's temperature, isn't tested here. Each reactant and product is at its lowest found, in a cell of its own with the whole layer.", "the_layer_alone_in_rev-vdW-DF2": {"copies_by_their_bonds": {"C to 1 Ru (×5); H to 1 Ru": 1}}, "search": "The learned potential PET-MAD began 18 scans and 40 guesses with the bonds half made, tried tops in 112 further arrangements of the spectators, and refined the lowest. Another search began from a low pose of HCOOH* that DFT had relaxed, and DFT also tried pulling that apart. DFT tried only the lowest few paths, and a lower one may exist. Moves between sites, of the spectators too, are taken to be faster than the step.", "known_errors": ["Against 15 barriers of small molecules on Ru, Rh, Ir and NiAl, derived from measurements (three are those of functionals that match molecular beams, one of them RPBE), the mean absolute error was 0.41 eV (46% of the mean size) in rev-vdW-DF2, 0.50 (55%) in r²SCAN+rVV10, 0.35 (39%) in optB88-vdW and 0.16 (18%) in RPBE. On average rev-vdW-DF2 put the 7 from the gas 0.56 eV (77%) too low, the 5 splittings on the surface 0.29 eV (31%) too low and the 3 recombinations 0.28 eV (22%) too high. In rev-vdW-DF2, 29 differences between them of over 0.2 eV (0.87 on average) were 58% off, and 86% had the right sign. So rev-vdW-DF2 missed our pass mark (0.2 eV and 25%, with differences under 50% off and 85% right in sign). RPBE met it. Trends between faces are barely tested. No measured case had a halogen, a precursor or a large ligand, or was on Mo or a silicide.", "That check is of clean faces. Among spectators only two values were checked, water's binding among O on Ru and CO's barrier to burning among O on Rh (with 0.44 of a layer, against the measured 0.5), and the mean absolute error was 0.18 eV (20% of the mean size) in rev-vdW-DF2, 0.33 (37%) in r²SCAN+rVV10, 0.18 (21%) in optB88-vdW and 0.27 (30%) in RPBE. These are too few for a pass.", "A lower arrangement may exist. A fragment that is no step's reactant has seldom had such a start.", "Of 161 random states and tops on covered faces, a search twice as long from another seed found one lower by over 0.1 eV for 29 (18%), by 1.12 eV at most, and only a higher one for 25. It found one for 1 of the 2 that had none.", "In 14 random cases with no spin in the narrower cells, VASP's r²SCAN+rVV10 gave the saddles' heights over their two ends within 0.008 eV of this program's on average (1.0% of their mean size), and 0.04 eV at worst."], "outcome": "The top is a saddle that was converged on DFT's forces, with a negative curvature along its mode. DFT relaxations from its two sides gave the structures before and after it. Those could stop at 0.05 eV/Å, so either may be a shelf and no true minimum.", "top_above_the_reactants_eV": {"covered": {"rev-vdW-DF2": 0.53, "r²SCAN+rVV10": 0.59, "optB88-vdW": 0.59, "RPBE": 0.64, "range": "0.11 eV, 19% of their mean size (0.06 eV without RPBE)"}}, "top_above_the_free_molecule_eV": {"covered": {"rev-vdW-DF2": -0.84, "r²SCAN+rVV10": -1.07, "optB88-vdW": -0.77, "RPBE": 0.22, "range": "1.29 eV, 178% of their mean size (0.30 eV without RPBE)", "signs": "differ, but only by RPBE's"}, "clean": {"rev-vdW-DF2": -0.83, "r²SCAN+rVV10": -1.0, "optB88-vdW": -0.85, "RPBE": -0.14}}, "top_above_the_products_eV": {"covered": {"rev-vdW-DF2": 1.76, "r²SCAN+rVV10": 1.84, "optB88-vdW": 1.99, "RPBE": 1.95, "range": "0.23 eV, 12% of their mean size (0.23 eV without RPBE)"}, "clean": {"rev-vdW-DF2": 1.73, "r²SCAN+rVV10": 1.92, "optB88-vdW": 1.74, "RPBE": 1.72}}, "reaction_energy_eV": {"covered": {"rev-vdW-DF2": -1.23, "r²SCAN+rVV10": -1.25, "optB88-vdW": -1.39, "RPBE": -1.31, "range": "0.16 eV, 12% of their mean size (0.16 eV without RPBE)", "signs": "agree"}}, "rise_of_the_top_from_the_clean_face_eV": {"rev-vdW-DF2": -0.01, "r²SCAN+rVV10": -0.07, "optB88-vdW": 0.08, "RPBE": 0.36, "range": "0.43 eV, 331% of their mean size (0.15 eV without RPBE)", "signs": "differ"}, "rates": {"about": "By transition-state theory, at kT/h over the highest in free energy of the top and the two sides, with no tunnelling, diffusion or count of equivalent paths. Where two fragments meet, a constant is per site, and is to be multiplied by both coverages. The adsorbate's atoms vibrate harmonically on a rigid slab, with imaginary modes and those under 50 cm⁻¹ raised to that, which understates the entropy of what is loosely bound. They leave out the layer's own vibrations and the entropy of its arrangements.", "°C": [200, 300, 400], "forward": {"rev-vdW-DF2_zero_point_change_to_the_top_eV": -0.19, "rev-vdW-DF2_prefactor_over_the_top_at_300_°C_per_s": "1.1e+13", "log10_rate_constant_per_s": {"rev-vdW-DF2": [9.4, 10.0, 10.5], "r²SCAN+rVV10": [8.7, 9.5, 10.1], "optB88-vdW": [8.7, 9.5, 10.1], "RPBE": [8.2, 9.1, 9.7], "range": [1.2, 0.9, 0.8], "range_without_RPBE": [0.7, 0.5, 0.4]}}, "backward": {"rev-vdW-DF2_zero_point_change_to_the_top_eV": -0.09, "rev-vdW-DF2_prefactor_over_the_top_at_300_°C_per_s": "6.4e+12", "log10_rate_constant_per_s": {"rev-vdW-DF2": [-5.1, -1.9, 0.3], "r²SCAN+rVV10": [-6.0, -2.6, -0.3], "optB88-vdW": [-7.5, -3.9, -1.4], "RPBE": [-7.1, -3.5, -1.1], "range": [2.4, 2.0, 1.7], "range_without_RPBE": [2.4, 2.0, 1.7]}}, "from_the_gas": {"about": "Of an ideal gas that is trapped at every collision, and then either leaves or takes this step, on 15 sites a nm². It assumes a free way to where the path begins, which may be a ready hole in the layer, so the real chance may be orders of magnitude lower.", "collisions_per_site_and_s_at_10_Pa": [12000.0, 11000.0, 10000.0], "log10_chance_per_collision_if_the_way_in_is_free": {"rev-vdW-DF2": [0.0, 0.0, 0.0], "r²SCAN+rVV10": [0.0, 0.0, 0.0], "optB88-vdW": [0.0, 0.0, 0.0], "RPBE": [-5.0, -4.8, -4.6], "range": [5.0, 4.8, 4.6], "range_without_RPBE": [0.0, 0.0, 0.0]}}}, "in_rev-vdW-DF2": {"apart": {"HCOOH*": "O to 1 Ru (×2); C to 1 Ru", "H*": "H to 2 Ru", "HCOO*": "O to 1 Ru (×2)"}, "along_the_path": {"before": {"eV_against_the_top_on_the_structures_mesh": -0.57, "parting_O4–H5_Å": 0.98, "bonded": "O to 1 Ru (×2); C to 2 Ru"}, "top": {"eV_against_the_top_on_the_structures_mesh": 0.0, "parting_O4–H5_Å": 1.31, "bonded": "O to 1 Ru (×2); C to 1 Ru; H to 1 Ru"}, "after": {"eV_against_the_top_on_the_structures_mesh": -1.19, "parting_O4–H5_Å": 2.78, "bonded": "O to 1 Ru (×2); C to 2 Ru; H to 3 Ru"}}, "at_the_top": {"bonds_to_the_slab_Å": {"O1–Ru(s)": [2.02], "C2–Ru(s)": [2.28], "O4–Ru(s)": [2.2], "H5–Ru(s)": [1.89]}, "own_bonds_Å": {"O1–C2": 1.31, "C2–H3": 1.1, "C2–O4": 1.35}, "bader_charge_e": -0.62, "bader_charges_e": {"O1": -1.07, "C2": 1.14, "H3": 0.09, "O4": -0.99, "H5": 0.22}, "work_function_eV": {"the_layer_alone": 4.07, "with_it": 4.21}, "wavenumbers_cm-1": "1332i 78 110 148 247 357 466 554 741 771 1082 1205 1218 1313 2976", "to_the_nearest_spectators_Å": ["O1–H(l) 2.36"], "structure_Å": "O1 0.00 0.00 1.85; C2 -0.76 1.07 1.83; H3 -1.82 0.97 2.14; O4 -0.24 2.30 1.98; H5 0.62 2.43 1.01; Ru(s) 0.43 -0.13 -0.12; Ru(s) -0.88 2.25 -0.12; H(l) 1.19 -1.94 2.47"}}, "notes": ["Some of the clean face's values are from a cell of another width."], "doubts": ["The barrier to getting through the layer from the gas has no estimate here, and may be what limits this step.", "Some of these results are doubtful; see the notes after them."], "notes_on_the_results": {"doubts": ["In rev-vdW-DF2 1 of 4 starts of HCOOH* didn't stay as they were. The lowest of those became COOH* + H*, 0.23 eV below the given state, which may be short-lived."]}, "run_times": ["a search for a fragment's layers with the learned potential PET-MAD (220 atoms): 4,286 s on 16 vCPUs (AMD EPYC).", "anneals by molecular dynamics, and relaxations with a learned potential, and not DFT (124 atoms): 98 s on one shared H100.", "relaxations with a learned potential, and not DFT (124 atoms): 2 s on one shared H100.", "rev-vdW-DF2 relaxation of a slab in our DFT code, 6 runs (124 atoms): 366 to 1,094 s each on 16 vCPUs (AMD EPYC, Intel Xeon).", "rev-vdW-DF2 single point on a slab in our DFT code, with a search for lower electronic states, 3 runs (124 to 129 atoms): 75 to 1,983 s each on 16 vCPUs (AMD EPYC, Intel Xeon).", "a search for a fragment's poses with the learned potential PET-MAD (105 atoms): 786 s on 16 vCPUs (AMD EPYC).", "a search for a step's saddles with the learned potential PET-MAD, 3 runs (105 to 129 atoms): 2,219 to 2,896 s each on 16 vCPUs (AMD EPYC, Intel Xeon).", "a search for a fragment's poses among spectators with the learned potential PET-MAD (129 atoms): 553 s on 16 vCPUs (AMD EPYC).", "rev-vdW-DF2 search for a saddle and its ends in our DFT code, with the learned potential PET-MAD choosing the steps, 3 runs (129 atoms): 3,814 to 5,257 s each on 16 vCPUs (Intel Xeon).", "r²SCAN+rVV10 single point on a slab in our DFT code, with a search for lower electronic states, 2 runs (124 to 129 atoms): 329 to 368 s each on 16 vCPUs (AMD EPYC, Intel Xeon).", "optB88-vdW single point on a slab in our DFT code, with a search for lower electronic states, 2 runs (124 to 129 atoms): 65 to 141 s each on 16 vCPUs (AMD EPYC, Intel Xeon).", "RPBE single point on a slab in our DFT code, with a search for lower electronic states, 2 runs (124 to 129 atoms): 82 to 129 s each on 16 vCPUs (Intel Xeon).", "rev-vdW-DF2 force constants of an adsorbate by finite differences in our DFT code (129 atoms): 1,439 s on 16 vCPUs (Intel Xeon)."]}